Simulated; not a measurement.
{"formula": "CuMnO2", "space_group": "C2/m", "property": "the elastic constants, and the bulk, shear and Young's moduli", "method": {"name": "small strains, starting from the crystal as relaxed in SCAN", "program": "VASP 6.6.1", "run_in": "SCAN", "as_run": ["VASP strained the relaxed crystal, in SCAN."], "by_quantity": ["bulk modulus: SCAN, Hill's mean"], "in_general": "The cell is strained slightly along each independent direction, its atoms are relaxed, and the elastic constants are read from the stresses, in the ground state's own method and magnetic order. The moduli are Hill's means for a dense polycrystal at 0 K. They say how a perfect crystal gives at first, and nothing of when it yields or breaks. Our DFT code, VASP or ABINIT gives the forces and stresses, and our own scripts fit the constants to them. Outside our DFT code they also relax the atoms, and they correct VASP's stress for its cutoff."}, "notes": ["VASP strained the relaxed crystal, in SCAN."], "caution": "Some of these results are doubtful; see the notes after them.", "structure": {"cell": {"a": 5.583, "b": 2.869, "c": 5.857, "beta": 103.96}, "sites": [["Cu", "2a", 0, 0, 0], ["Mn", "2d", 0, 0.5, 0.5], ["O", "4i", 0.0927, 0, 0.3205]], "relaxed_in": "SCAN", "starting_structure": "a calculated one from the Materials Project"}, "values": {"bulk_modulus_in_GPa": 132, "shear_modulus_in_GPa": 45, "Young's_modulus_in_GPa": 120}, "notes_on_the_results": {"notes": ["Elastic constants in GPa (atoms relaxed under strains of about 1%, x along a and y in the plane of a and b, averaged over magnetic domains): C₁₁ = 131, C₁₂ = 61.6, C₁₃ = 94.0, C₂₂ = 277, C₂₃ = 116, C₃₃ = 396, C₄₄ = 28.4, C₅₅ = 19.2, C₆₆ = 42.8, C₁₅ = 0.1, C₂₅ = 0.5, C₃₅ = 3.5, C₄₆ = −0.9.", "A polycrystal, by Hill's mean: bulk modulus 132 GPa, shear modulus 44.7 GPa, Young's modulus 120 GPa, Poisson's ratio 0.35. The crystal is so anisotropic that the mean is only a rough guide, since Reuss's and Voigt's bounds put the shear modulus between 35.9 and 53.5 GPa."]}, "run_times": {"this_calculation": ["The learned potential PET-OMat, finite-difference Hessian to precondition DFT's relaxation, 13 runs (8 atoms): 10 to 11 s each on 4 vCPUs (AMD EPYC), summing to 2.3 min.", "VASP, SCAN relaxation in a fixed cell for the elastic constants, 13 runs (8 atoms, 216 k-points, spin-polarised): from 5.9 min (2 steps) to 13 min (3 steps) on 16 vCPUs, summing to 2.2 h.", "Together these used 35 vCPU-hours."]}}